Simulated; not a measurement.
{"property": "adsorption energy", "adsorbate": "CCTBA", "adsorbate_name": "dicobalt hexacarbonyl tert-butylacetylene", "adsorbate_formula": "C12H10Co2O6", "surface": "bare Cu(111)", "series": ["Adsorption of CCTBA on the close-packed faces of bare metals, changing the metal", "Adsorption of CCTBA on the metals, nitrides and oxides that meet in selective deposition, changing the surface"], "definition": "The energy of the slab with one adsorbate, less those of the relaxed clean slab and the free adsorbate, so that a negative one means binding. It has no zero-point, thermal or spin–orbit term.", "method": "Plane-wave PAW DFT, with a dipole correction and Gaussian smearing of 0.2 eV, extrapolated to none. r²SCAN+rVV10 relaxed the slabs at a cutoff of 570 eV with a shifted 2×2 mesh, and their energies are single points with a shifted 3×3 mesh. rev-vdW-DF2 and vdW-DF2 each relaxed the lowest structure and its references again, with no search of its own (so a looser form may be lower in it) and with the slab scaled to its own lattice, at 510 eV (570 for vdW-DF2). The free adsorbate is in a box, at Γ with 0.01 eV of smearing, relaxed from a conformer that the learned potential OrbMol chose. The DFT code's cutoffs are the middle of a smooth edge, and its single points have its search for lower electronic states. The slab's runs have no spin, and that with the adsorbate was tested for a magnetic state.", "slab": "The slab was cut from the bulk crystal, with 4 atomic layers. The lowest 2 are held at the bulk's places. Its pattern was then repeated in a wider cell. Its cell has 108 Cu, and one adsorbate on one side, which is 0.67 per nm².", "search": "The learned potential PET-MAD with D3 and another learned potential proposed poses from 240 starts and 64 further moves. DFT took a few steps in 14 trials, and went on to relax 3. The search was for the whole molecule, and didn't look for its reactions, whose products may lie much lower. A further search with PET-MAD, from 80 more starts, let the molecule's ligands slip on its metal, and DFT's trials include its best whole poses. Starts were put in contact, so a barrier may lie between the gas and a structure here.", "known_errors": "Against 16 measured energies of NH₃ and small organic molecules on Cu, Ag, Au and Pt, r²SCAN+rVV10 failed our check. It missed them by 0.22 eV on average (31% of their mean), always binding too strongly, and changes between like cases by 0.22 eV (42%). The other methods' errors in the energies were 11% in rev-vdW-DF2, 34% in vdW-DF2 and 55% in RPBE (4 cases). None of those adsorbates had Co. Against the RPA on its own structures, on Cu, Ru, Mo and TiN, r²SCAN+rVV10 bound molecules more strongly by 0.42 eV on average (44%, in 38 cases), and atoms and radicals by 0.45 eV (12%, in 17). rev-vdW-DF2 did so by 21% and 13%. In 70 random cases, two searches that were at least as thorough as this one differed by over 0.05 eV in five (by up to 1.2 eV, or about 50%), and in a sixth only one of them found a minimum with the molecule whole. So a lower structure is missed in a few per cent or more. In 25 cases, 1.3 to 2 times the area moved the energy by 0.02 eV on average (1%), and 0.19 at most. On ten metallic faces two more held layers moved CO's and O's energies by 0.06 eV on average (2%), and by 0.13 at most.", "notes": ["A ligand has slipped or loosened, so that 8 of the molecule's 10 Co–C bonds are still near a normal length."], "doubts": ["Some of these results are doubtful; see the notes after them."], "adsorption_energy_eV": {"r²SCAN+rVV10": -2.37, "rev-vdW-DF2": -1.55, "vdW-DF2": 0.24}, "agreement": "The functionals disagree on the sign, which is negative only in r²SCAN+rVV10 and rev-vdW-DF2. They span 2.61 eV, or 110% of r²SCAN+rVV10's value.", "in_r²SCAN+rVV10": {"geometry": {"about": "A bond here is a distance within 0.4 Å of the sum of two covalent radii, or 0.3 Å with H.", "binding": "2 of its Co are each bonded to 3 Cu of the surface; 5 of its C are each bonded to 1 Cu of the surface; 1 of its C is bonded to 3 Cu of the surface. Within the adsorbate 2 Co–C and 1 Co–Co bonds opened.", "bonds_to_the_surface": {"adsorbate Co (which had bonds to 5 C and 1 Co) to surface Cu": {"ang": [2.44, 2.48, 2.51, 2.52, 2.58, 2.6], "bond_index_ICOBI": [0.12, 0.14, 0.14, 0.14, 0.15, 0.1]}, "adsorbate C (which had bonds to 1 Co and 1 O) to surface Cu": {"ang": [2.04, 2.09, 2.1, 2.47], "bond_index_ICOBI": [0.28, 0.26, 0.26, 0.13]}, "adsorbate C (which had bonds to 2 C and 2 Co) to surface Cu": {"ang": [2.07], "bond_index_ICOBI": [0.27]}, "adsorbate C (which had bonds to 1 C, 1 H and 2 Co) to surface Cu": {"ang": [2.08, 2.19, 2.37], "bond_index_ICOBI": [0.28, 0.17, 0.09]}}, "height_of_its_lowest_C_over_the_outermost_Cu_ang": 1.71, "its_most_changed_bonds_free_and_adsorbed_ang": {"Co–Co": [[2.445, 4.275]], "Co–C": [[1.965, 3.318], [1.944, 3.018], [1.94, 2.174], [1.749, 1.81]], "C–C": [[1.342, 1.426], [1.5, 1.56], [1.527, 1.544], [1.536, 1.531]]}, "largest_move_in_the_slab_but_for_H_ang": {"Cu": 0.22}, "shortest_distance_to_its_periodic_images_ang": 4.66}, "parts_of_the_energy_eV": {"straining_the_slab": 0.23, "straining_the_adsorbate": 5.98, "between_its_periodic_images_without_the_slab": -0.03, "joining_the_two_in_those_shapes": -8.55}, "rVV10's_term_within_the_whole_eV": -1.39, "bader_charges_e": {"net_on_the_adsorbate's_atoms": -1.18, "at_its_closest_bonds_before_and_after": {"adsorbate C (which had bonds to 2 C and 2 Co)": [-0.28, -0.3], "adsorbate Co (which had bonds to 5 C and 1 Co)": [0.66, 0.57], "adsorbate C (which had bonds to 1 C, 1 H and 2 Co)": [-0.32, -0.46], "adsorbate C (which had bonds to 1 Co and 1 O)": [1.01, 0.79]}}, "dipole_of_the_free_adsorbate_debye": 2.81, "work_function_clean_and_covered_eV": [4.94, 4.97], "d_band_centre_of_the_clean_site_from_the_fermi_level_eV": {"Cu": -2.6}, "other_relaxed_structures": [{"binding": "3 of its C are each bonded to 1 Cu of the surface; 2 of its Co are each bonded to 2 Cu of the surface; 2 of its C are each bonded to 2 Cu of the surface. Within the adsorbate 2 Co–C bonds opened and 1 Co–C bond formed.", "closest_bonds": ["adsorbate C (which had bonds to 1 Co and 1 O) to surface Cu, 1.99 Å", "adsorbate Co (which had bonds to 5 C and 1 Co) to surface Cu, 2.50 Å"], "energy_from_the_same_zero_eV": -2.26}], "structure": {"about": "In Å, from the slab's nearest atom, with z along the outward normal.", "cell_ang": [[13.081, 0.0, 0.0], [-6.541, 11.329, 0.0], [0.0, 0.0, 30.0]], "adsorbate": ["C -1.78 -3.06 3.52", "C -0.91 -1.84 3.22", "C -1.88 -0.74 2.78", "C -0.25 -1.34 4.53", "C 0.25 -2.13 2.21", "C 0.95 -1.00 1.70", "Co 0.98 -3.98 2.13", "C 1.17 -4.17 3.84", "O 1.34 -4.40 4.94", "C 2.77 -4.06 1.98", "O 3.83 -4.22 2.46", "C -0.05 -5.47 2.14", "O -0.62 -6.35 2.67", "Co 2.93 -0.18 2.08", "C 2.37 1.43 2.56", "O 2.08 2.39 3.12", "C 3.01 -1.17 3.52", "O 3.09 -1.77 4.49", "C 4.69 0.08 2.15", "O 5.71 0.27 2.69", "H -2.62 -2.77 4.14", "H -1.24 -3.85 4.05", "H -2.18 -3.49 2.59", "H -2.51 -1.08 1.95", "H -2.57 -0.52 3.60", "H -1.40 0.20 2.50", "H 0.46 -2.05 4.94", "H 0.27 -0.39 4.37", "H -1.03 -1.18 5.28", "H 0.43 -0.05 1.97"], "nearest_atoms_of_the_slab": ["Cu 0.00 0.00 0.00", "Cu -2.20 -1.27 -0.05", "Cu 2.27 -3.82 0.01", "Cu -0.03 -2.55 0.21", "Cu 2.17 -1.27 0.04", "Cu 0.00 -5.07 0.09", "Cu 4.43 -0.02 0.07", "Cu 2.24 1.30 0.10", "Cu -2.19 -3.80 -0.01", "Cu 4.44 -5.07 -0.03", "Cu -2.16 1.27 -0.04", "Cu -4.34 0.00 -0.04", "Cu 4.41 -2.50 -0.02", "Cu 6.60 1.25 -0.04", "Cu 0.04 -7.59 -0.04", "Cu -4.34 -2.54 -0.02", "Cu 2.21 -6.34 -0.02", "Cu -2.19 -6.32 -0.04", "Cu 6.61 -1.29 -0.03", "Cu 0.02 2.52 -0.03", "Cu 4.40 2.52 -0.04", "Cu 2.20 3.79 -0.02", "Cu -4.34 -5.05 -0.01", "Cu 6.58 -3.79 -0.02"]}}, "as_the_other_functionals_relaxed_it": {"rev-vdW-DF2": {"lattice_longer_by_percent": 1.3, "binding": "2 of its Co are each bonded to 3 Cu of the surface; 4 of its C are each bonded to 1 Cu of the surface; 1 of its C is bonded to 3 Cu of the surface. Within the adsorbate 2 Co–C and 1 Co–Co bonds opened.", "bond_from_its_Co_to_Cu_ang": 2.46}, "vdW-DF2": {"lattice_longer_by_percent": 5.4, "binding": "1 of its Co is bonded to 3 Cu of the surface; 1 of its C is bonded to 2 Cu of the surface; 4 of its C are each bonded to 1 Cu of the surface; 1 of its Co is bonded to 2 Cu of the surface. Within the adsorbate 2 Co–C and 1 Co–Co bonds opened.", "bond_from_its_Co_to_Cu_ang": 2.59}}, "orbital_levels_from_the_vacuum_eV": {"about": "An empty level within 1.2 eV of the vacuum is left out.", "r²SCAN+rVV10": {"free_adsorbate": {"highest_filled": -6.08, "lowest_empty": -3.33}}}, "notes_on_the_results": {"doubts": ["It counts as whole, but has 2 Co–C and 1 Co–Co bonds stretched by over 18%, and so has gone part of the way to a reaction."]}, "runs_below": "They are those on the slab with its adsorbate, and any that ran out of memory. The references' had like inputs, and are left out with their warnings. The first steps were stopped after six on purpose, which the DFT code can call a failure.", "run_times": ["relaxations with a learned potential, and not DFT (138 atoms): 35 s on one shared H100.", "search for poses with the learned potential PET-MAD-S 1.6.0 and D3, 2 runs (138 atoms): 2,119 to 2,444 s each on 16 vCPUs (AMD EPYC).", "run in the DFT code that needed more memory, 10 runs: 247 to 511 s each on 8 vCPUs (AMD EPYC, Intel Xeon).", "r²SCAN+rVV10 first steps from several poses in the DFT code, 4 runs (138 atoms): 908 to 2,054 s each on 16 vCPUs (AMD EPYC).", "r²SCAN+rVV10 relaxation, 4 runs (138 atoms): 769 to 2,298 s each on 16 vCPUs (AMD EPYC, Intel Xeon).", "r²SCAN+rVV10 single point (138 atoms): 1,651 s on 32 vCPUs (AMD EPYC).", "r²SCAN+rVV10 single point (138 atoms): 806 s on 16 vCPUs (AMD EPYC).", "rev-vdW-DF2 relaxation (138 atoms): 581 s on 16 vCPUs (AMD EPYC).", "rev-vdW-DF2 single point (138 atoms): 189 s on 32 vCPUs (Intel Xeon).", "vdW-DF2 relaxation (138 atoms): 1,656 s on 16 vCPUs (AMD EPYC).", "vdW-DF2 single point (138 atoms): 129 s on 32 vCPUs (AMD EPYC)."]}